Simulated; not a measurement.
{"formula": "Li3Al(BO3)2", "space_group": "P-1", "property": "Bader charges", "method": {"name": "r²SCAN, with Bader's analysis of the density", "program": "our DFT code", "known_error": "In our tests on over 100 crystals, our DFT code's and VASP's mean charges of an element differed by 0.01 e in the median, and by about 0.3 e at most, in perchlorates, where our DFT code's match a calculation with all the electrons."}, "notes": ["A Bader charge is not an oxidation state: in a salt it's usually smaller, and in an alloy it also counts how the atoms share the space.", "Our own script averages the atoms' charges, and gives any maximum of the density on a bond between two like atoms of a non-metal or metalloid to those atoms.", "The remaining notes are on the crystal's structure and ground state.", "The gap in r²SCAN is typically 20 to 30% too narrow, by our tests."], "caution": "The crystal's structure or ground state is in some doubt; see the notes after the results.", "values": {"mean_charges_e": {"Li": 0.9, "Al": 2.57, "B": 2.42, "O": -1.68}, "mean_basin_volumes_Å3": {"Li": 3.0, "Al": 3.5, "B": 1.5, "O": 16.4}}, "structure": {"cell": {"a": 4.871, "b": 6.159, "c": 7.879, "alpha": 74.61, "beta": 89.29, "gamma": 89.49}, "sites": [["Li", "2i", 0.1682, 0.2626, 0.3892], ["Li", "2i", 0.1765, 0.9687, 0.7385], ["Li", "2i", 0.3192, 0.1037, 0.0716], ["Al", "2i", 0.3508, 0.4471, 0.7278], ["B", "2i", 0.1642, 0.6732, 0.0901], ["B", "2i", 0.3414, 0.8215, 0.4301], ["O", "2i", 0.1208, 0.3377, 0.8978], ["O", "2i", 0.2085, 0.9904, 0.3192], ["O", "2i", 0.2266, 0.7059, 0.592], ["O", "2i", 0.2924, 0.8366, 0.9681], ["O", "2i", 0.3103, 0.5139, 0.2167], ["O", "2i", 0.3882, 0.2419, 0.6045]], "relaxed_in": "r²SCAN", "starting_structure": "a measured one from the Crystallography Open Database"}, "ground_state": {"method": "r²SCAN", "program": "our DFT code", "energy_above_hull_meV_per_atom": 16, "magnetic_order": "none"}, "notes_on_the_results": {"notes": ["The remaining notes are on the crystal's structure and ground state.", "Learned potentials relaxed some other structures of this formula and put them higher, and DFT didn't calculate them, so one may still be lower."]}, "run_times": {"this_property": ["Our DFT code, r²SCAN single point with Bader charges (24 atoms, 160 k-points): 19 s on 16 vCPUs (AMD EPYC)."]}}